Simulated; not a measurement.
{"formula": "Hg3PuS2Cl6", "space_group": "C2/m", "property": "relaxed structure and formation energy", "method": {"name": "r²SCAN+rVV10", "program": "dft", "known_error": "On compounds of Pa to Cm in our tests, with or without rVV10, it missed over 50 measured formation enthalpies by 0.07 to 0.08 eV per atom and 147 volumes by 2.2% on average."}, "notes": ["A learned potential took the relaxation's first steps, and DFT finished it. No distortion of lower symmetry was looked for, except any that an order of spins or orbitals brings, so the crystal may be unstable against one.", "The values with spin–orbit coupling rest on a further run, with no atom moved and the spins started along c. All the others leave it out. With Pa to Cm we haven't tested the coupling's effect on the formation energy against measurement, and it can differ much between functionals and between programs.", "The hull is built from a list of measured and predicted phases of these elements, in the same method. Most of those were relaxed by a learned potential and then loosely by DFT, which in a few left the potential's cell as it was.", "In our tests the cohesive energies of Th to Cm missed by up to 1 eV per atom.", "The density takes Pu's mass number as 244.", "A label such as Hg1 counts that element's sites, in the structure's order.", "Our list of phases has no other structure of this formula, so none was compared.", "A partly filled 5f shell has several states in r²SCAN, and a calculation can end in one that is up to 0.1 eV per atom above the lowest, with another gap and another ranking of the magnetic orders.", "The moments on plutonium are the spins alone, without the orbital moment, which opposes the spin and is usually as large or larger. The real moments on plutonium, and their order, may be quite different, or they may vanish.", "Plutonium has no stable isotope, so this crystal is radioactive.", "r²SCAN+rVV10 can choose the wrong magnetic order, or give one to a crystal that really has none."], "caution": "Some of these results are doubtful; see the notes after them.", "values": {"formation_energy_eV_per_atom": -1.172, "energy_above_hull_meV_per_atom": 70, "cohesive_energy_eV_per_atom": 2.83, "band_gap_eV": 1.0, "gap_is_direct": true, "least_direct_gap_eV": 1.0, "density_g_per_cm3": 5.74, "volume_Å3_per_atom": 27.06, "magnetic_order": "ferromagnetic", "kind_of_order_is_decided_in_this_method": false, "net_moment_μB_per_formula_unit": 4.0, "formation_energy_with_spin_orbit_eV_per_atom": -1.179, "band_gap_with_spin_orbit_eV": 0.98, "dimensions_of_bonding": 3, "is_polar": false, "nearest_neighbours_Å": {"Hg–S": 2.41, "Pu–Cl": 2.58}, "neighbours": {"Hg1": "2 S at 2.41 Å (180° apart)", "Hg2": "2 S at 2.43 Å (180° apart) and 4 Cl (2 at 2.88 and 2 at 3.10 Å)", "Pu": "6 Cl (4 at 2.58 and 2 at 2.64 Å) [PuCl₆ octahedron]", "S": "3 Hg (1 at 2.41 and 2 at 2.43 Å)", "Cl1": "1 Pu at 2.64 Å and 2 Hg at 2.88 Å", "Cl2": "1 Pu at 2.58 Å and 1 Hg at 3.10 Å"}, "shortest_distances_of_other_pairs_Å": {"Hg–Hg": 3.72}, "lowest_mixture_of_other_formulas": [{"formula": "Hg3S2Cl2", "space_group": "I2_13", "share_of_atoms": 0.438, "formation_energy_eV_per_atom": -0.562, "structure_is_from": "the Materials Project"}, {"formula": "PuCl3", "space_group": "P6_3/m", "share_of_atoms": 0.333, "formation_energy_eV_per_atom": -2.514, "structure_is_from": "the Materials Project"}, {"formula": "HgCl2", "space_group": "Pnma", "share_of_atoms": 0.188, "formation_energy_eV_per_atom": -0.845, "structure_is_from": "the Materials Project"}, {"formula": "S", "share_of_atoms": 0.042}], "energy_above_that_mixture_meV_per_atom": 70}, "structure": {"cell": {"a": 14.873, "b": 7.448, "c": 6.396, "beta": 113.55}, "sites": [["Hg", "2a", 0, 0, 0], ["Hg", "4e", 0.25, 0.25, 0], ["Pu", "2d", 0, 0.5, 0.5], ["S", "4i", 0.175, 0, 0.1148], ["Cl", "4i", 0.4051, 0, 0.0523], ["Cl", "8j", 0.1175, 0.251, 0.4823]], "relaxed_in": "r²SCAN+rVV10", "before_relaxation": {"source": "a calculated one from the Alexandria database", "space_group": "C2/m", "cell": {"a": 14.909, "b": 7.576, "c": 6.835, "beta": 113.52}, "sites": [["Hg", "2a", 0, 0, 0], ["Hg", "4e", 0.25, 0.25, 0], ["Pu", "2d", 0, 0.5, 0.5], ["S", "4i", 0.1773, 0, 0.1177], ["Cl", "4i", 0.4104, 0, 0.0769], ["Cl", "8j", 0.1159, 0.2543, 0.482]]}}, "notes_on_the_results": {"notes": ["A run with spin–orbit coupling can settle in several states, so it was started both afresh and from the saved density of a run without the coupling. The start from the density gives the values with the coupling, since it ended 9 meV per Pu atom below the fresh start, which had a gap of 1.20 eV. These starts can't rule out a still lower state. Each run that read the density was on the DFT code, and its time includes a repeat of the run that saved it.", "Through its 2 S, Hg1 shares corners with 4 Hg (Hg–S–Hg 119°). Through its 2 S and 4 Cl, Hg2 shares edges with 2 Hg and 2 Pu, and corners with 2 Hg (Hg–S–Hg 119°). Through its 6 Cl, Pu shares edges with 4 Hg.", "The formation energy is relative to solid Hg, distorted δ-Pu (not its usual form, antiferromagnetic in r²SCAN+rVV10, unlike the real metal), orthorhombic S₈ and Cl₂ molecules.", "The magnetic order is undecided, since the lowest states are too close to rank with confidence.", "The gap depends on the order: in r²SCAN+rVV10 and on the same k-points, another state, with opposed spins and no net moment, has a gap that is 0.12 eV wider.", "The band gap is direct, at the zone-boundary point k = (1, 0, 0). Both edges of the gap belong to the majority spin. r²SCAN puts the filled 5f levels of plutonium too high and the empty ones too low, so the real gap may be much wider than r²SCAN's, as it was by 1.5 to 2 eV in our tests of three dioxides. Here k is in the reciprocal axes of the conventional cell."]}, "run_times": {"relaxation_and_ground_state": ["The learned potential PET-OMat, first guess at the structure, which DFT may not use (12 atoms): 12 s on 4 vCPUs (Intel Xeon).", "r²SCAN+rVV10 single point, 6 runs (12 atoms, spin-polarised): from 65 s (36 k-points, light settings) to 2.3 min (30 k-points, light settings) on 4 vCPUs (Intel Xeon), summing to 9.6 min.", "r²SCAN+rVV10 single point, 7 runs (spin-polarised, light settings): from 24 s (12 atoms, 48 k-points) to 2.1 min (48 atoms, 12 k-points) on 16 vCPUs, summing to 7.6 min.", "r²SCAN+rVV10 relaxation, 5 runs (spin-polarised): from 68 s (12 atoms, 135 k-points, 2 steps) to 4.8 min (12 atoms, 30 k-points, 11 steps) on 16 vCPUs, summing to 15 min.", "r²SCAN+rVV10 single point with band energies, 3 runs (12 atoms, spin-polarised): from 27 s (24 k-points, bands at 13 k-points) to 2.1 min (128 k-points, bands at 67 k-points) on 16 vCPUs, summing to 3.3 min.", "r²SCAN+rVV10+SOC single point with band energies, 2 runs (12 atoms, 24 k-points): 2.0 min (bands at 13 k-points) and 7.0 min (with a search for the band edges over many further k-points) on 16 vCPUs.", "r²SCAN+rVV10+SOC single point with band energies (12 atoms, 24 k-points, bands at 13 k-points): 6.0 min on 4 vCPUs (Intel Xeon).", "Together these used 10 vCPU-hours."]}}